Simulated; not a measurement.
{"formula": "V5Si3", "space_group": "I4/mcm", "property": "relaxed structure and ground state", "method": {"name": "revPBE", "program": "dft", "in_general": "The crystal is relaxed with density functional theory in a plane-wave PAW code, using revPBE, a GGA functional, with spin. DFT starts from a learned potential's guess (PET-MAD or PET-OMat) where that lies near the starting structure, and from the starting structure too where the guess goes far. A few collinear magnetic orders are tried wherever a moment survives, and the relaxation keeps the starting symmetry unless such an order lowers it. All this is at 0 K, for perfectly ordered crystals, without zero-point energy, spin–orbit coupling, a Hubbard U or long-range dispersion forces."}, "values": {"volume_Å3_per_atom": 13.23, "density_g_per_cm3": 5.32, "formation_energy_eV_per_atom": -0.574, "band_gap_eV": 0.0, "magnetic_order": "none"}, "structure": {"cell": {"a": 9.438, "c": 4.753}, "sites": [["V", "4b", 0, 0.5, 0.25], ["V", "16k", 0.0747, 0.2247, 0], ["Si", "4a", 0, 0, 0.25], ["Si", "8h", 0.1657, 0.6657, 0]], "relaxed_in": "revPBE", "starting_structure": "a measured one from the Crystallography Open Database", "before_relaxation": {"space_group": "I4/mcm", "cell": {"a": 9.429, "c": 4.756}, "sites": [["V", "4b", 0, 0.5, 0.25], ["V", "16k", 0.074, 0.223, 0], ["Si", "4a", 0, 0, 0.25], ["Si", "8h", 0.17, 0.67, 0]]}}, "measured": ["Measured at an unlisted temperature: a = 9.429 Å and c = 4.756 Å (Acta Chemica Scandinavica 9, 1107, 1955; COD 1539602). The relaxed volume is 0.1% larger. In the measured cell, the relaxed fractional coordinates put every atom within 0.06 Å of its measured place."], "notes_on_the_results": {"notes": ["Relaxed V₅Si₃: space group I4/mcm, 16 atoms in the primitive cell, 13.23 Å³ per atom, 5.32 g/cm³", "Neighbours: V1 has 10 V (2 at 2.38 and 8 at 2.94 Å) and 4 Si at 2.51 Å. V2 has 6 Si at 2.49 to 2.73 Å and 9 V at 2.68 to 3.16 Å. Si1 has 2 Si at 2.38 Å and 8 V at 2.53 Å. Si2 has 10 V (2 at 2.49, 4 at 2.51 and 4 at 2.73 Å).", "Formation energy: −0.574 eV per atom, from bcc V (space group Im-3m) and Si (space group Fd-3m).", "Magnetism: no moments. No lower state came from starting with parallel or opposed spins.", "Band gap (revPBE): none, so it is a metal. The density of states at the Fermi level, averaged over about 0.1 eV, is 0.65 per eV per atom."]}, "run_times": {"this_calculation": ["revPBE single point, 16 runs: from 5 s (16 atoms, 45 k-points, spin-polarised) to 49 s (32 atoms, 80 k-points, spin-polarised, light settings) on 4 vCPUs, summing to 5.1 min.", "revPBE relaxation (16 atoms, 180 k-points, 6 steps): 12 s on 4 vCPUs (AMD EPYC).", "revPBE single point with band energies (16 atoms, 256 k-points, bands at 129 k-points): 6 s on 16 vCPUs (AMD EPYC).", "Together these used 23 vCPU-minutes."]}}